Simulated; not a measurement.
{"formula": "Y2Rh3Sn5", "space_group": "Cmc2_1", "property": "optical response and colour of a metal", "method": {"name": "r²SCAN", "program": "dft", "known_error": "In our tests on 21 metals, its reflectance near 633 nm missed the measured one by 4 percentage points in the median, but by 19 to 28 in copper, TiN and AuAl₂, and in an earlier test by 38 in VN."}, "notes": ["The spectrum is that of independent particles, without local fields or spin–orbit coupling. The free electrons' damping isn't calculated, but taken as 0.1 eV. The transitions between bands are smeared by 0.1 eV, and their lifetimes, which would smooth peaks and dips, are left out.", "A reflectance is a flat surface's at normal incidence, and the colour is that of its mirror reflection in daylight. They and ε are means over polarisations. The film is free-standing and has that mean ε, and the sunlight is AM1.5G. The sphere is far smaller than the wavelength, and a value for a range is a mean over photon energy.", "The lowest plasmon is taken as the first energy at which ε₁ rises through zero with an ε₂ under 2, or under 5 if that zero is sharp. The strongest peak of energy loss can lie far higher. Over 8 eV ε₁ often grazes zero, so the plasmon can be many eV wide, and another zero could have counted. Its energy hasn't been tested against measurement."], "structure": {"cell": {"a": 4.409, "b": 26.391, "c": 7.224}, "sites": [["Y", "4a", 0, 0.0244, 0], ["Y", "4a", 0, 0.3281, 0.0193], ["Rh", "4a", 0, 0.1063, 0.7446], ["Rh", "4a", 0, 0.2776, 0.5276], ["Rh", "4a", 0, 0.4494, 0.7784], ["Sn", "4a", 0, 0.0963, 0.3747], ["Sn", "4a", 0, 0.2051, 0.8131], ["Sn", "4a", 0, 0.2103, 0.2403], ["Sn", "4a", 0, 0.3801, 0.4928], ["Sn", "4a", 0, 0.4526, 0.1617]], "relaxed_in": "r²SCAN", "starting_structure": "a measured one from the Crystallography Open Database"}, "values": {"unscreened_plasma_energy_of_free_electrons_eV": 3.21, "least_unscreened_plasma_energy_over_polarisations_eV": 1.52, "polarisation_of_plasmon_and_onset": "along a", "lowest_plasmon_eV": 15.86, "interband_onset_eV": null, "reflectance_percent": {"450 nm": 49, "550 nm": 50, "633 nm": 49, "650 nm": 49}, "permittivity_at_633_nm": {"ε1": 6.4, "ε2": 20}, "interband_ε2": {"0.5 eV": 59, "0.75 eV": 36, "1 eV": 22, "1.25 eV": 16, "1.5 eV": 17, "2 eV": 20, "3 eV": 14, "5 eV": 11}, "colour_CIELAB": {"L*": 76, "a*": -1, "b*": 1, "C*": 2}, "sunlight_absorbed_by_an_opaque_piece_percent": 47, "daylight_through_a_10_nm_film_percent": 23, "width_of_hyperbolic_range_eV": 0.0, "absorption_of_a_small_sphere_in_water_um2_per_um3": {"400 to 700 nm": 14, "700 to 1350 nm": 6.6}, "mean_interband_ε2_from_800_to_2500_nm": 26}, "ground_state": {"method": "r²SCAN", "program": "dft", "energy_above_hull_meV_per_atom": 0, "magnetic_order": "none"}, "notes_on_the_results": {"notes": ["The free electrons' plasma energy is 3.21 eV (4.8 along a, 1.5 along b and 2.3 along c). The plasmon is given for light polarised along a, where the crystal conducts best. That polarisation's ε₁ first rises through zero at 1.47 eV, but with an ε₂ of 12 that is too damped to count as a plasmon. The lowest zero that is sharp, or has little loss, is the plasmon at 15.86 eV.", "Up to 8 eV, the mean ε₂ of the transitions between bands has a local peak of 20 at 2.0 eV. For light polarised along a, the ε₂ of the transitions between bands is already over 1 at 0.3 eV, the lowest energy that is looked at, so no onset is given. A clear window, in which it stays under 1 just above the plasmon, is looked for only where the plasmon lies under 5 eV.", "At 633 nm, by axis, ε is 5.3 + 13i along a, 11 + 25i along b and 3.1 + 22i along c. Depending on the polarisation, it reflects 41% along a, 53% along b and 53% along c, a contrast of 12 points.", "The absorption of a small sphere of it in water has no strong, clear peak between 0.5 and 5 eV, but rises to 46 μm² per μm³ by 5 eV. The sphere's plasmon needs ε₁ near −3.5 and a small ε₂.", "From 2.35 eV to 3.53 eV, ε₁ is negative for one polarisation and positive for another, and that is the widest of several such stretches. But to count as hyperbolic it has to be larger in size than ε₂ in both, and no such range is 0.05 eV wide. Within that stretch it comes nearest at 3.12 eV, where ε is 2.4 + 13i along a, −1.1 + 14i along b and 0.14 + 13i along c."]}, "run_times": {"this_property": ["r²SCAN single point with independent-particle optics (20 atoms, 144 k-points, 170 empty bands): 3.1 h on 16 vCPUs (AMD EPYC)."]}}